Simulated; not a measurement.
{"formula": "Ba6MgZn5", "space_group": "Cmmm", "property": "relaxed structure and formation energy", "method": {"name": "r²SCAN", "program": "dft", "known_error": "On alloys and other crystals with few anions or none in our tests, it missed measured formation enthalpies by 0.05 eV per atom and volumes by 1.5% on average. Its competing phases and elements may have used any of our builds. Put on one zero, their energies agreed within 0.13 meV per atom in nine of ten, but about one magnetic run in fifty ended in another state."}, "notes": ["A learned potential took the relaxation's first steps, and DFT finished it. No distortion of lower symmetry was looked for, except any that an order of spins or orbitals brings, so the crystal may be unstable against one.", "The hull is built from a list of measured and predicted phases of these elements, in the same method. Most of those were relaxed by a learned potential and then loosely by DFT, which in a few left the potential's cell as it was.", "The states at the Fermi level are averaged over about 0.1 eV.", "A label such as Ba1 counts that element's sites, in the structure's order.", "The formation energy is relative to bcc Ba, hcp Mg and hcp Zn.", "Our list of phases has no other structure of this formula, so none was compared."], "structure": {"cell": {"a": 5.802, "b": 17.478, "c": 8.305}, "sites": [["Ba", "4k", 0, 0, 0.2656], ["Ba", "8n", 0, 0.3286, 0.2542], ["Mg", "2b", 0.5, 0, 0], ["Zn", "2c", 0.5, 0, 0.5], ["Zn", "4i", 0, 0.155, 0], ["Zn", "4j", 0, 0.1666, 0.5]], "relaxed_in": "r²SCAN", "before_relaxation": {"source": "a calculated one from the Alexandria database", "space_group": "Cmmm", "cell": {"a": 5.871, "b": 17.645, "c": 8.294}, "sites": [["Ba", "4k", 0, 0, 0.262], ["Ba", "8n", 0, 0.3293, 0.2534], ["Mg", "2b", 0.5, 0, 0], ["Zn", "2c", 0.5, 0, 0.5], ["Zn", "4i", 0, 0.1574, 0], ["Zn", "4j", 0, 0.1663, 0.5]]}}, "values": {"formation_energy_eV_per_atom": -0.132, "energy_above_hull_meV_per_atom": 42, "cohesive_energy_eV_per_atom": 1.91, "band_gap_eV": 0.0, "states_at_fermi_level_per_eV_per_atom": 0.74, "unenhanced_sommerfeld_coefficient_mJ_per_K2_per_mol_of_atoms": 1.74, "density_g_per_cm3": 4.63, "volume_Å3_per_atom": 35.09, "magnetic_order": "none", "dimensions_of_bonding": 3, "is_polar": false, "nearest_neighbours_Å": {"Ba–Zn": 3.49, "Ba–Mg": 3.64}, "neighbours": {"Ba1": "6 Zn (4 at 3.49 and 2 at 3.50 Å), 2 Mg at 3.64 Å and 5 Ba (1 at 3.89 and 4 at 4.17 Å)", "Ba2": "7 Zn at 3.49 to 3.70 Å, 1 Mg at 3.66 Å and 6 Ba at 4.00 to 4.22 Å", "Mg": "8 Ba (4 at 3.64 and 4 at 3.66 Å)", "Zn1": "8 Ba (4 at 3.49 and 4 at 3.62 Å)", "Zn2": "8 Ba (2 at 3.49, 4 at 3.60 and 2 at 3.70 Å)", "Zn3": "8 Ba (2 at 3.49, 2 at 3.50 and 4 at 3.55 Å) [cube]"}, "shortest_distances_of_other_pairs_Å": {"Mg–Zn": 3.97}, "lowest_mixture_of_other_formulas": [{"formula": "Ba2Zn3", "space_group": "Immm", "share_of_atoms": 0.469, "formation_energy_eV_per_atom": -0.215, "structure_is_from": "Alexandria"}, {"formula": "Ba2Zn", "space_group": "I4/mmm", "share_of_atoms": 0.406, "formation_energy_eV_per_atom": -0.149, "structure_is_from": "the Materials Project"}, {"formula": "BaMg2", "space_group": "P6_3/mmc", "share_of_atoms": 0.125, "formation_energy_eV_per_atom": -0.097, "structure_is_from": "the Materials Project"}], "energy_above_that_mixture_meV_per_atom": 42}, "notes_on_the_results": {"notes": ["The relaxed crystal is itself among the listed phases, one from Alexandria.", "No lower state came from starting with parallel or opposed spins."]}, "run_times": {"relaxation_and_ground_state": ["The learned potential PET-MAD, first guess at the structure, which DFT may not use (12 atoms): 13 s on 4 vCPUs (Intel Xeon).", "r²SCAN single point, 9 runs (12 atoms): from 9 s (72 k-points, light settings) to 42 s (72 k-points, spin-polarised, light settings) on 4 vCPUs (AMD EPYC), summing to 3.6 min.", "r²SCAN single point (24 atoms, 36 k-points, spin-polarised, light settings): 16 s on 16 vCPUs (AMD EPYC).", "r²SCAN relaxation, 3 runs (12 atoms): from 10 s (120 k-points, 2 steps) to 14 s (192 k-points, 4 steps) on 16 vCPUs (AMD EPYC), summing to 37 s.", "r²SCAN single point with band energies (12 atoms, 120 k-points, bands at 115 k-points): 17 s on 16 vCPUs (AMD EPYC).", "Together these used 34 vCPU-minutes."]}}